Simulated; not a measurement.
{"formula": "Sr6V9O2S22", "space_group": "P-1", "property": "effective masses", "method": {"name": "r²SCAN without spin–orbit coupling or phonons, as the bare bands' conductivity masses, averaged over each edge's carriers at 300 K", "program": "The DFT code and BoltzTraP2 26.3.1", "known_error": "We have no test on magnets or on bands as narrow as its electrons' and holes', whose masses depend strongly on the functional, and whose real carriers often hop as small polarons."}, "notes": ["A carrier's mass is the harmonic mean over directions.", "The distance to the next band is the least at one k-point, among the states within 0.1 eV of the edge.", "A density-of-states mass is that of one band with both spins which would hold as many carriers.", "The moments are held in their order, which a real crystal may have lost at 300 K. Another order, even of nearly the same energy, can halve or double a heavy mass.", "Values are capped at 50 mₑ. A heavier mass is only rough, and the interpolation's noise can make it far too light.", "Coordinates of k are in the reciprocal axes of the conventional cell.", "The remaining notes are on the crystal's structure and ground state.", "r²SCAN can choose the wrong magnetic order, or give one to a crystal that really has none."], "caution": "Some of these results are doubtful; see the notes after them.", "structure": {"cell": {"a": 8.935, "b": 12.647, "c": 15.491, "alpha": 78.9, "beta": 89.97, "gamma": 69.87}, "sites": [["Sr", "2i", 0.0202, 0.1617, 0.2958], ["Sr", "2i", 0.0981, 0.1687, 0.0125], ["Sr", "2i", 0.1296, 0.1713, 0.6198], ["Sr", "2i", 0.3672, 0.8429, 0.8812], ["Sr", "2i", 0.4095, 0.8309, 0.498], ["Sr", "2i", 0.4645, 0.8312, 0.2032], ["V", "2i", 0.0182, 0.9584, 0.1715], ["V", "2i", 0.0542, 0.5033, 0.6087], ["V", "2i", 0.1022, 0.4994, 0.8085], ["V", "2i", 0.1996, 0.4955, 0.0391], ["V", "2i", 0.2391, 0.4991, 0.2427], ["V", "2i", 0.3258, 0.5009, 0.4766], ["V", "2i", 0.3737, 0.5046, 0.6762], ["V", "2i", 0.4631, 0.4985, 0.9048], ["V", "2i", 0.4792, 0.0347, 0.3273], ["O", "2i", 0.0548, 0.895, 0.8501], ["O", "2i", 0.4488, 0.1112, 0.6493], ["S", "2i", 0.0168, 0.3921, 0.0787], ["S", "2i", 0.046, 0.9093, 0.5132], ["S", "2i", 0.05, 0.6209, 0.1353], ["S", "2i", 0.0981, 0.3747, 0.296], ["S", "2i", 0.122, 0.6055, 0.3548], ["S", "2i", 0.1479, 0.8998, 0.2984], ["S", "2i", 0.1621, 0.3848, 0.5053], ["S", "2i", 0.1722, 0.9029, 0.0699], ["S", "2i", 0.1799, 0.1012, 0.8269], ["S", "2i", 0.1867, 0.6345, 0.5638], ["S", "2i", 0.2387, 0.3714, 0.7193], ["S", "2i", 0.2631, 0.6181, 0.7821], ["S", "2i", 0.3039, 0.3813, 0.932], ["S", "2i", 0.3203, 0.907, 0.6751], ["S", "2i", 0.3256, 0.0933, 0.4281], ["S", "2i", 0.329, 0.6293, 0.9931], ["S", "2i", 0.3472, 0.0931, 0.2004], ["S", "2i", 0.3875, 0.3751, 0.1507], ["S", "2i", 0.4176, 0.6052, 0.2075], ["S", "2i", 0.4468, 0.3927, 0.3654], ["S", "2i", 0.4548, 0.0909, 0.9848], ["S", "2i", 0.4743, 0.6228, 0.4165]], "relaxed_in": "r²SCAN", "starting_structure": "a measured one from the Crystallography Open Database"}, "values": {"electron_mass_mₑ": 32, "electron_masses_by_direction_mₑ": {"at 11° from c": 12, "at 11° from a": "over 50", "normal to the ac plane": "over 50"}, "electron_density_of_states_mass_mₑ": 6.7, "effective_density_of_conduction_states_at_300_K_per_cm3": 4.3e+20, "conduction_bottom_at": "zone-boundary point k = (0.5, 0, 0)", "distance_to_the_next_conduction_band_of_its_spin_eV": 0.0, "distance_to_the_conduction_bottom_of_the_other_spin_eV": 0.41, "hole_mass_mₑ": 12, "hole_masses_by_direction_mₑ": {"along a": 4.8, "at 18° from [011]": "over 50", "at 14° from [1−11]": "over 50"}, "hole_density_of_states_mass_mₑ": 3.9, "effective_density_of_valence_states_at_300_K_per_cm3": 2e+20, "valence_top_at": "zone-boundary point k = (0.5, 0, −0.5)", "distance_to_the_next_valence_band_of_its_spin_eV": 0.02, "distance_to_the_valence_top_of_the_other_spin_eV": 0.27}, "ground_state": {"method": "r²SCAN", "program": "dft", "energy_above_hull_meV_per_atom": 0, "magnetic_order": "ferromagnetic", "kind_of_order_is_decided_in_this_method": false}, "notes_on_the_results": {"notes": ["Electrons, whose edge lies at the zone-boundary point k = (0.5, 0, 0): 12.5 mₑ at 11° from c, 83 at 11° from a and over 970 normal to the ac plane, with a harmonic mean of 32.3. Their density-of-states mass, that of one band with both spins which would hold as many carriers as all their valleys do, is 6.67 mₑ. At the edge's own wavevector, the next band of its spin lies 0.08 eV higher. Among the states within 0.1 eV of the edge, that vertical distance falls to zero. The other spin's edge lies about 0.41 eV higher.", "The valence band comes within 0.02 eV of its top at the zone-boundary point k = (0.5, 0, 0) too.", "Holes, whose edge lies at the zone-boundary point k = (0.5, 0, −0.5): 4.80 mₑ along a, 53 at 18° from [011] and 55 at 14° from [1−11], with a harmonic mean of 12.2. Their band comes within 0.02 eV of that edge at the zone-boundary point k = (0.5, 0, 0), where the gap counts as direct. Their density-of-states mass, that of one band with both spins which would hold as many carriers as all their valleys do, is 3.94 mₑ. At the edge's own wavevector, the next band of its spin lies 0.11 eV lower. Among the states within 0.1 eV of the edge, that vertical distance falls to about 0.02 eV. The other spin's edge lies about 0.27 eV lower.", "HSE06 puts the conduction bottom at Γ, so the electrons' masses may differ from these.", "HSE06 puts the valence top at Γ, so the holes' masses may differ from these.", "The gap of these bands, 0.37 eV, is well under HSE06's, 1.02, but HSE06 can overstate the gaps of such compounds, so either may be the nearer.", "The real crystal may be a metal, without these band edges.", "The remaining notes are on the crystal's structure and ground state.", "The crystal's relaxation began in space group R-3 with 39 atoms in the primitive cell, and didn't keep that symmetry.", "The magnetic order is undecided, since an order that lay near or below parallel spins in rougher runs has no final run on this structure.", "Without a U, the gap in r²SCAN of a compound with moments on an open d shell can be several times too narrow."]}, "run_times": {"this_property": ["r²SCAN single point with band energies, 11 runs (78 atoms, 30 k-points, spin-polarised): from 2.4 min (bands at 1 k-point) to 9.2 min (bands at 108 k-points) on 16 vCPUs (AMD EPYC), summing to 78 min.", "BoltzTraP2, band interpolation and Boltzmann transport (78 atoms, 36 bands, 222 irreducible k-points): 6 s on 4 vCPUs (AMD EPYC).", "Together these used 21 vCPU-hours."]}}